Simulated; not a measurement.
{"formula": "K3Mo10O30", "space_group": "C2/m", "property": "magnetic order and moments", "units": {"net spin moment": "μB per formula unit"}, "notes": ["The measured volume is a single paper's, mostly at room temperature, and other papers' can differ from it by 1 or 2%.", "A hybrid's magnetic order is among a few collinear orders from r²SCAN's search.", "A ground state's net spin moment is of the spins alone.", "A ground state's magnetic order is among collinear orders.", "The starting structure is a measured one from the Crystallography Open Database, with 43 atoms in the primitive cell.", "The ground states with a U are in r²SCAN+U (U = 2.7 eV on Mo) and PBE+U (U = 4.38 eV on Mo).", "Each ground state has the lowest of a few collinear magnetic orders, which needn't be the real crystal's.", "A method without structure_from relaxed the crystal itself. Its time sums all of its runs on this crystal, with any search of magnetic orders. A method with structure_from starts from that ground state, whose runs its time leaves out, and so does one with relaxed_again_from, which then relaxes the crystal by its own method. Runs on elements and free atoms, which many crystals share, are mostly left out too. Machines differ, so like runs' times can differ severalfold. K-points are counted before symmetry."], "calculated": {"the local density approximation": [{"method": "LDA", "program": "our DFT code", "values": {"magnetic order": "none", "net spin moment": 0.0}, "volume_above_measured_percent": -5.3, "vCPU_hours": 2.8, "longest_run": "Our DFT code, LDA single point (43 atoms, 36 k-points, spin-polarised, light settings): 83 s on 16 vCPUs (Intel Xeon)"}], "GGAs": [{"method": "AM05", "program": "VASP 6.6.1", "values": {"magnetic order": "none", "net spin moment": 0.0}, "volume_above_measured_percent": 5.0}, {"method": "BLYP", "program": "our DFT code", "values": {"magnetic order": "none", "net spin moment": 0.0}, "volume_above_measured_percent": 11.4, "vCPU_hours": 3.0, "longest_run": "Our DFT code, BLYP single point with band energies (43 atoms, 72 k-points, bands at 110 k-points): 95 s on 16 vCPUs (Intel Xeon)"}, {"method": "PBE", "program": "our DFT code", "values": {"magnetic order": "none", "net spin moment": 0.0}, "volume_above_measured_percent": 7.0, "vCPU_hours": 2.8, "longest_run": "Our DFT code, PBE single point with band energies (43 atoms, 72 k-points, bands at 110 k-points): 68 s on 16 vCPUs (AMD EPYC)"}, {"method": "PBEsol", "program": "our DFT code", "values": {"magnetic order": "none", "net spin moment": 0.0}, "volume_above_measured_percent": 1.2, "vCPU_hours": 2.6, "longest_run": "Our DFT code, PBEsol single point (43 atoms, 36 k-points, spin-polarised, light settings): 79 s on 16 vCPUs (Intel Xeon)"}, {"method": "revPBE", "program": "our DFT code", "values": {"magnetic order": "none", "net spin moment": 0.0}, "volume_above_measured_percent": 13.8, "vCPU_hours": 3.1, "longest_run": "Our DFT code, revPBE single point with band energies (43 atoms, 72 k-points, bands at 110 k-points): 1.8 min on 16 vCPUs (Intel Xeon)"}, {"method": "RPBE", "program": "our DFT code", "values": {"magnetic order": "none", "net spin moment": 0.0}, "volume_above_measured_percent": 14.8, "vCPU_hours": 3.9, "longest_run": "Our DFT code, RPBE single point (43 atoms, 36 k-points, spin-polarised, light settings): 1.9 min on 16 vCPUs (Intel Xeon)"}], "GGAs with dispersion forces": [{"method": "BEEF-vdW", "program": "VASP 6.6.1", "values": {"magnetic order": "none", "net spin moment": 0.0}, "volume_above_measured_percent": 7.4}, {"method": "optB86b-vdW", "program": "VASP 6.6.1", "values": {"magnetic order": "none", "net spin moment": 0.0}, "volume_above_measured_percent": 0.2}, {"method": "optB88-vdW", "program": "VASP 6.6.1", "values": {"magnetic order": "none", "net spin moment": 0.0}, "volume_above_measured_percent": 0.8}, {"method": "PBE+D3", "program": "our DFT code", "values": {"magnetic order": "none", "net spin moment": 0.0}, "volume_above_measured_percent": 1.8, "vCPU_hours": 2.8, "longest_run": "Our DFT code, PBE+D3 single point (43 atoms, 36 k-points, spin-polarised, light settings): 2.2 min on 16 vCPUs (Intel Xeon)"}, {"method": "rev-vdW-DF2", "program": "VASP 6.6.1", "values": {"magnetic order": "none", "net spin moment": 0.0}, "volume_above_measured_percent": 0.8}, {"method": "revPBE+D3", "program": "our DFT code", "values": {"magnetic order": "none", "net spin moment": 0.0}, "volume_above_measured_percent": 2.5, "vCPU_hours": 3.9, "longest_run": "Our DFT code, revPBE+D3 single point (43 atoms, 36 k-points, spin-polarised, light settings): 2.4 min on 16 vCPUs (Intel Xeon)"}, {"method": "rVV10", "program": "VASP 6.6.1", "values": {"magnetic order": "none", "net spin moment": 0.0}, "volume_above_measured_percent": 1.7}, {"method": "vdW-DF-cx", "program": "VASP 6.6.1", "values": {"magnetic order": "none", "net spin moment": 0.0}, "volume_above_measured_percent": 1.0}, {"method": "vdW-DF2", "program": "VASP 6.6.1", "values": {"magnetic order": "none", "net spin moment": 0.0}, "volume_above_measured_percent": 7.1}, {"method": "vdW-DF3-opt2", "program": "VASP 6.6.1", "values": {"magnetic order": "none", "net spin moment": 0.0}, "volume_above_measured_percent": -0.3}], "meta-GGAs": [{"method": "LAK", "program": "VASP 6.6.1", "qualified_as": {"magnetic order": "undecided"}, "notes": ["The ground state's runs didn't search the filling of the open d or f shell, so a state of lower energy, perhaps with a gap, may have been missed."], "values": {"magnetic order": "ferromagnetic", "net spin moment": 0.99}, "volume_above_measured_percent": 0.9}, {"method": "MS2", "program": "VASP 6.6.1", "values": {"magnetic order": "none", "net spin moment": 0.0}, "volume_above_measured_percent": 1.8}, {"method": "revTPSS", "program": "VASP 6.6.1", "values": {"magnetic order": "none", "net spin moment": 0.0}, "volume_above_measured_percent": 5.2}, {"method": "r²SCAN", "program": "our DFT code", "values": {"magnetic order": "none", "net spin moment": 0.0}, "volume_above_measured_percent": 0.9, "vCPU_hours": 4.3, "longest_run": "Our DFT code, r²SCAN single point (43 atoms, 36 k-points, spin-polarised, light settings): 1.8 min on 16 vCPUs (Intel Xeon)"}, {"method": "r²SCAN", "program": "VASP 6.6.1", "values": {"magnetic order": "none", "net spin moment": 0.0}, "volume_above_measured_percent": 0.9}, {"method": "r²SCAN+D3", "program": "our DFT code", "values": {"magnetic order": "none", "net spin moment": 0.0}, "volume_above_measured_percent": -1.3, "vCPU_hours": 4.5, "longest_run": "Our DFT code, r²SCAN+D3 single point with band energies (43 atoms, 100 k-points, bands at 112 k-points): 81 s on 16 vCPUs (Intel Xeon)"}, {"method": "r²SCAN+D4", "program": "our DFT code", "values": {"magnetic order": "none", "net spin moment": 0.0}, "volume_above_measured_percent": -0.8, "vCPU_hours": 4.8, "longest_run": "Our DFT code, r²SCAN+D4 single point with band energies (43 atoms, 100 k-points, bands at 112 k-points): 2.3 min on 16 vCPUs (Intel Xeon)"}, {"method": "r²SCAN+rVV10", "program": "our DFT code", "values": {"magnetic order": "none", "net spin moment": 0.0}, "volume_above_measured_percent": -2.1, "vCPU_hours": 4.9, "longest_run": "Our DFT code, r²SCAN+rVV10 single point (43 atoms, 36 k-points, spin-polarised, light settings): 98 s on 16 vCPUs (Intel Xeon)"}, {"method": "SCAN", "program": "VASP 6.6.1", "values": {"magnetic order": "none", "net spin moment": 0.0}, "volume_above_measured_percent": -0.1}], "functionals with a Hubbard U": [{"method": "PBE+U", "program": "our DFT code", "values": {"magnetic order": "ferromagnetic", "net spin moment": 1.0}, "volume_above_measured_percent": 7.4, "vCPU_hours": 11, "longest_run": "Our DFT code, PBE+U search for the lowest filling of the orbitals (43 atoms, 6 k-points, spin-polarised, light settings): 8.7 min on 4 vCPUs (AMD EPYC)"}, {"method": "r²SCAN+U", "program": "our DFT code", "qualified_as": {"magnetic order": "undecided"}, "values": {"magnetic order": "ferromagnetic", "net spin moment": 1.0}, "volume_above_measured_percent": 1.2, "vCPU_hours": 15, "longest_run": "Our DFT code, r²SCAN+U search for the lowest filling of the orbitals (43 atoms, 6 k-points, spin-polarised, light settings): 10 min on 4 vCPUs (AMD EPYC)"}], "hybrid functionals": [{"method": "B3LYP", "program": "our DFT code", "values": {"magnetic order": "none", "net spin moment": 0.0}, "volume_above_measured_percent": 6.5, "vCPU_hours": 54, "longest_run": "Our DFT code, B3LYP relaxation (43 atoms, 12 k-points, 9 steps): 49 min on 16 vCPUs (Intel Xeon)"}, {"method": "HSE06", "program": "our DFT code", "qualified_as": {"magnetic order": "with moments that are too faint to trust"}, "values": {"magnetic order": "ferromagnetic", "net spin moment": 1.0}, "volume_above_measured_percent": 3.3, "vCPU_hours": 65, "longest_run": "Our DFT code, HSE06 relaxation (43 atoms, 12 k-points, 9 steps): 42 min on 16 vCPUs (AMD EPYC)"}, {"method": "HSE06+D3", "program": "our DFT code", "qualified_as": {"magnetic order": "with moments that are too faint to trust"}, "values": {"magnetic order": "ferromagnetic", "net spin moment": 1.06}, "volume_above_measured_percent": -2.4, "vCPU_hours": 46, "longest_run": "Our DFT code, HSE06+D3 relaxation (43 atoms, 16 k-points, spin-polarised, 7 steps): 36 min on 32 vCPUs (Intel Xeon)"}, {"method": "HSEsol", "program": "our DFT code", "qualified_as": {"magnetic order": "with moments that are too faint to trust"}, "values": {"magnetic order": "ferromagnetic", "net spin moment": 1.0}, "volume_above_measured_percent": -0.6, "vCPU_hours": 101, "longest_run": "Our DFT code, HSEsol relaxation (43 atoms, 12 k-points, spin-polarised, 7 steps): 47 min on 32 vCPUs (Intel Xeon)"}, {"method": "PBE0", "program": "our DFT code", "qualified_as": {"magnetic order": "with moments that are too faint to trust"}, "caution": "Some of these results are doubtful; see the notes after them.", "values": {"magnetic order": "ferromagnetic", "net spin moment": 0.33}, "volume_above_measured_percent": 3.2, "vCPU_hours": 49, "longest_run": "Our DFT code, PBE0 relaxation (43 atoms, 12 k-points, 9 steps): 47 min on 16 vCPUs (Intel Xeon)", "notes_on_the_results": {"notes": ["A second start, from d or f orbitals that a U had ordered, didn't converge. So a lower state with a gap may have been missed, which can lie 0.1 eV per atom or more below this one."]}}, {"method": "r²SCAN0", "program": "our DFT code", "qualified_as": {"magnetic order": "its energy against the other sort of order wasn't established"}, "values": {"magnetic order": "ferromagnetic", "net spin moment": 1.0}, "volume_above_measured_percent": -0.6, "vCPU_hours": 74, "longest_run": "Our DFT code, r²SCAN0 relaxation (43 atoms, 12 k-points, 9 steps): 46 min on 16 vCPUs (Intel Xeon)"}, {"method": "r²SCANh", "program": "our DFT code", "qualified_as": {"magnetic order": "with moments that are too faint to trust"}, "values": {"magnetic order": "ferromagnetic", "net spin moment": 1.0}, "volume_above_measured_percent": 0.3, "vCPU_hours": 109, "longest_run": "Our DFT code, r²SCANh relaxation (43 atoms, 12 k-points, 7 steps): 43 min on 16 vCPUs (Intel Xeon)"}]}, "without_a_value": [{"methods": ["OFR2 in VASP"], "why": "Our set-up doesn't run it."}]}